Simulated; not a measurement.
{"kind": "the pinning of a ferroelectric domain wall by a point defect", "material": "AlN", "phase": "wurtzite (P6₃mc), whose non-polar parent has flat hexagonal layers. That phase is assumed, and needn't be the stable one, nor switch in practice", "condition": "on its own relaxed lattice", "wall": "180° wall on (10-10), the zigzag inversion boundary IDB*", "defect": "As in place of N, neutral", "site": "at (0.667, 0.333, 0) of the non-polar parent's cell", "method": "Plane-wave PAW DFT at 0 K, with no applied field and no zero-point energy, in our DFT code, whose builds are named with the runs below. The main method is r²SCAN+rVV10, on whose forces the structures were relaxed. The periodic cell has 216 sites and two walls, and is 24 Å long. Its vectors are held at the clean cell's, midway through a step. The defect repeats every 9.3 Å along the wall, one to 93 Å², and every energy is for that area. One wall was put at 4 places, 2.7 Å apart. At each, the defect began on its own site, wherever the switching had carried that, and its diffusion wasn't searched. Deep in a domain the defect lies 7.2 Å or more from either wall. Each time DFT relaxed it, the learned potential PET-MAD then relaxed 11 shaken copies, and DFT tried the lowest other forms that it found, and those from the wall's other places, if any. A wall's stated distance leaves out any slide or lean of under a fifth of a step. At its lowest place, the host's moves and any empty site count from a clean cell whose wall lies only about there, which can shift them by 0.1 Å or more. A climbing elastic band joins each place to the next. It began on the clean wall's path, and on another too where PET-MAD found a lower one from other orders of the moving rows. The wall was held flat, so that all the rows of atoms in one plane reverse together, and PET-MAD proposed the band's steps. A wall that moves row by row meets lower barriers. The values in r²SCAN, PBEsol, LDA and HSE06 are single points on the main method's structures, stretched to each one's own lattice, which tend to agree better than separate relaxations would. Our DFT code's energies are on a shifted 2×2×1 k-mesh, at a cutoff of 540 eV (510 in HSE06). Its search for lower electronic states was on for each of those points, which were closed shells, without spin.", "numerical_checks": "For 55 cases in AlN, GaN and ZnO, a cell of 1.5 or 2 times the area, with longer columns, changed 54 bindings by 0.012 eV on average (7% of their mean size, and 0.15 eV at most, though some under 0.04 eV rose by half or more), and one by 0.22 eV, or 46% (GaN's N vacancy with a charge of +3, which took another form in the wider cell). But the barrier through the defect, less the clean wall's, fell in 46 of the 47 that have one, on average by about 100% of its mean size, and in nine enough to change its sign. For three defects in PbTiO₃, at 2.25 times the area, those two changes were 27% and 87%. For six at HfO₂'s Pbca wall, at twice the area, they were 7% and 104%, and for a charged vacancy the second changed sign. At another of HfO₂'s (010) walls three bindings fell by 8 to 38%, most for a charged vacancy that had held the wall partway through a step. So barriers, and such bindings, hold only for the cell that is named. Other walls of fluorites, and the niobates, hadn't been compared so. In 16 cases VASP's bindings on the same structures differed by 4% on average. Three times as many shaken copies changed none of 15 defects in AlN, HfO₂ and PbTiO₃ by over 1 meV, but shakes can miss a lower form altogether. Only fluorites can have had such starts, and the method says if they did. ", "series": ["The 180° wall on (10-10), the zigzag inversion boundary IDB*, in AlN, on its own relaxed lattice, with a defect at (0.667, 0.333, 0) of the non-polar parent's cell, in a supercell of 216 sites, changing the defect", "The 180° wall on (10-10), the zigzag inversion boundary IDB*, in AlN, with As in place of N, neutral, at (0.667, 0.333, 0) of the non-polar parent's cell, changing the cell's width"], "lab_check": "No measured barrier or binding energy was found, nor any directly measured wall energy, so those are unchecked. The main method met five of six marks on walls' structure and gap, which were set beforehand. At GaN's (10-10) wall one domain's Ga layers lie 7.5 pm along c from the other's N layers, against a measured 8 ± 1 (7% less), and the wall expands by 4.7 pm, against 0 ± 4, which is the miss (1.7% of the planes' spacing; Labat et al., doi:10.1021/acsnano.5b03857). That plane is lower than (11-20), as is seen. The gap there is unchanged within 0.4%, where luminescence suggests a fall of 0.55% (arXiv:1607.04036). That met its mark only barely, so small changes of a gap shouldn't be trusted. In GaN with 31% Sc, the steps between facing columns are 2% larger for the metals, and 15% smaller for N, than those imaged in a film that its authors modelled at that share (arXiv:2312.08645).", "frame": "The wall lies in the xy plane, with the domain A above it and B below, and a step moves it upwards, so that B grows. From the non-polar parent, A's cations are shifted against its anions towards +x, and B's towards −x, and at a 90° wall both towards +z as well. A row is a line of atoms along x.", "meanings": "The binding energy is how far the lowest of the wall's places lies below the defect deep in the domain that it prefers. It's about zero or negative for a defect that repels the wall. The highest climb is the largest rise from any place to a later one as the wall passes, where steps beyond those calculated are taken to have the clean barrier.", "binding_energy_eV": {"r²SCAN+rVV10": 0.039, "r²SCAN": 0.038, "PBEsol": 0.034, "LDA": 0.034, "HSE06": 0.038}, "energy_deep_in_B_less_that_deep_in_A_eV": {"r²SCAN+rVV10": 0.0, "r²SCAN": 0.0, "PBEsol": 0.0, "LDA": 0.0, "HSE06": 0.0}, "clean_wall's_barrier_eV": {"r²SCAN+rVV10": 3.109, "r²SCAN": 3.11, "PBEsol": 2.868, "LDA": 2.976, "HSE06": 3.071}, "barrier_of_the_step_through_the_defect_upwards_and_downwards_eV": {"r²SCAN+rVV10": [3.293, 3.333], "r²SCAN": [3.311, 3.335], "PBEsol": [3.007, 3.064], "LDA": [3.111, 3.174], "HSE06": [3.274, 3.293]}, "highest_climb_to_pass_the_defect_upwards_and_downwards_eV": {"r²SCAN+rVV10": [3.436, 3.476], "r²SCAN": [3.451, 3.489], "PBEsol": [3.147, 3.181], "LDA": [3.253, 3.287], "HSE06": [3.417, 3.455]}, "agreement": "The methods agree on the sign of the defect's binding energy to the wall, and span 13% of the largest value. The methods agree on the sign of the barrier of the step through the defect, as the mean of its two directions, less the clean wall's, and span 22% of the largest value. The methods agree on the sign of the highest climb to pass the defect, in the harder direction, less the clean wall's barrier, and span 19% of the largest value.", "as_the_wall_passes": {"states": ["defect deep in A", "wall 4.5 Å below the defect", "top of band 1", "wall 1.8 Å below the defect", "top of band 2", "wall 0.9 Å above the defect", "top of band 3", "wall 3.6 Å above the defect", "defect deep in B"], "energies_eV": {"r²SCAN+rVV10": [0.0, 0.003, 3.125, 0.143, 3.436, 0.103, 3.217, -0.039, 0.0], "r²SCAN": [0.0, 0.003, 3.124, 0.14, 3.451, 0.115, 3.219, -0.038, 0.0], "PBEsol": [0.0, 0.002, 2.893, 0.14, 3.147, 0.084, 2.963, -0.034, 0.0], "LDA": [0.0, 0.003, 2.998, 0.142, 3.253, 0.078, 3.065, -0.034, 0.0], "HSE06": [0.0, 0.003, 3.089, 0.142, 3.417, 0.124, 3.184, -0.038, 0.0]}}, "in_r²SCAN+rVV10": {"clean_wall_energy_mJ_per_m2": 257, "single_domain": {"lattice_Å": {"a": 3.104, "c": 4.973}, "change_of_polarisation_as_the_wall_passes_by_Berry_phases_µC_per_cm2": 269.7}, "deep_in_A": {"As in place of N": {"distances_to_the_nearest_counter_ions_Å": [2.22, 2.22, 2.23, 2.27, 3.06], "Bader_charge": -2.31}, "furthest_move_of_a_host_atom": "Al, by 0.42 Å"}, "deep_in_B": {"As in place of N": {"distances_to_the_nearest_counter_ions_Å": [2.22, 2.22, 2.23, 2.27, 3.06], "Bader_charge": -2.31}, "furthest_move_of_a_host_atom": "Al, by 0.42 Å"}, "at_the_lowest_of_the_wall's_places": {"As in place of N": {"distances_to_the_nearest_counter_ions_Å": [2.22, 2.22, 2.24, 2.27, 3.05], "Bader_charge": -2.31}, "furthest_move_of_a_host_atom": "Al, by 0.41 Å"}}, "from_the_last_filled_level_to_the_first_empty_one_on_the_k-mesh_deep_in_A_deep_in_B_and_at_the_lowest_place_eV": {"r²SCAN+rVV10": [4.58, 4.58, 4.53], "HSE06": [5.2, 5.2, 5.16], "with_the_walls_and_no_defect": {"r²SCAN+rVV10": 5.5, "HSE06": 6.26}}, "structure_in_r²SCAN+rVV10": {"about": "The atoms within 3.9 Å of the defect at the lowest of the wall's places, in Å from it.", "atoms": ["As 0.000 0.000 0.000", "Al -0.744 -1.785 -1.093", "Al -0.744 1.786 -1.093", "Al -0.760 0.000 2.107", "Al 2.267 0.000 -0.041", "Al -3.051 0.000 -0.042", "N 2.558 0.000 1.826", "N -0.040 -3.159 -0.052", "N -0.040 3.159 -0.052", "N -0.065 -1.592 2.737", "N -0.065 1.593 2.737", "N 2.561 -1.599 -0.973", "N 2.561 1.600 -0.973", "N -2.612 0.000 1.830", "N -2.616 -1.604 -0.981", "N -2.616 1.604 -0.981", "N -0.041 1.604 -2.815", "N -0.041 -1.605 -2.815", "Al 1.868 -1.540 2.641", "Al 1.868 1.540 2.641", "Al 1.861 3.094 -0.059", "Al 1.861 -3.094 -0.059", "Al -0.626 -3.097 1.762", "Al -0.626 3.098 1.762", "Al 1.866 1.561 -2.731", "Al 1.866 -1.561 -2.731", "Al -0.621 0.000 -3.638"]}, "run_times": ["r²SCAN+rVV10 relaxation of the unit cell in our DFT code, with starts or steps proposed by the learned potential PET-MAD, and its Berry phases (4 atoms): 26 s on 8 vCPUs (AMD EPYC).", "r²SCAN+rVV10 relaxations and elastic bands of a clean wall in our DFT code, with starts or steps proposed by the learned potential PET-MAD (36 atoms): 259 s on 8 vCPUs (AMD EPYC).", "r²SCAN+rVV10 single points in our DFT code, with a search for lower electronic states, 2 runs (36 to 216 atoms): 39 to 346 s each on 8 vCPUs (AMD EPYC).", "r²SCAN+rVV10 relaxations and elastic bands of the clean wall in the defect's cell, in our DFT code, with starts or steps proposed by the learned potential PET-MAD (216 atoms): 1,138 s on 16 vCPUs (AMD EPYC).", "r²SCAN+rVV10 relaxations of the defect with the wall at one place, in our DFT code, with starts or steps proposed by the learned potential PET-MAD, 6 runs (216 atoms): 114 to 139 s each on 16 vCPUs (AMD EPYC).", "r²SCAN+rVV10 relaxations in our DFT code, where the defect's forms at the wall's places differed, from each other's (216 atoms): 264 s on 16 vCPUs (AMD EPYC).", "r²SCAN+rVV10 elastic bands of one step of the wall, in our DFT code, with starts or steps proposed by the learned potential PET-MAD, 3 runs (216 atoms): 883 to 1,930 s each on 16 vCPUs (AMD EPYC).", "r²SCAN relaxation of the unit cell in our DFT code, with starts or steps proposed by the learned potential PET-MAD, and its Berry phases (4 atoms): 22 s on 8 vCPUs (AMD EPYC).", "r²SCAN single points in our DFT code, with a search for lower electronic states (216 atoms): 166 s on 8 vCPUs (AMD EPYC).", "PBEsol relaxation of the unit cell in our DFT code, with starts or steps proposed by the learned potential PET-MAD, and its Berry phases (4 atoms): 20 s on 8 vCPUs (AMD EPYC).", "PBEsol single points in our DFT code, with a search for lower electronic states (216 atoms): 149 s on 8 vCPUs (AMD EPYC).", "LDA relaxation of the unit cell in our DFT code, with starts or steps proposed by the learned potential PET-MAD, and its Berry phases (4 atoms): 17 s on 8 vCPUs (AMD EPYC).", "LDA single points in our DFT code, with a search for lower electronic states (216 atoms): 111 s on 8 vCPUs (AMD EPYC).", "HSE06 relaxation of the unit cell in our DFT code, with starts or steps proposed by the learned potential PET-MAD (4 atoms): 19 s on 8 vCPUs (AMD EPYC).", "HSE06 single points in our DFT code, with a search for lower electronic states, 2 runs (216 atoms): 57 to 104 s each on one H200.", "r²SCAN+rVV10 single points in our DFT code, with a search for lower electronic states (216 atoms): 331 s on 16 vCPUs (AMD EPYC).", "r²SCAN single points in our DFT code, with a search for lower electronic states (216 atoms): 285 s on 16 vCPUs (AMD EPYC).", "PBEsol single points in our DFT code, with a search for lower electronic states (216 atoms): 190 s on 16 vCPUs (AMD EPYC).", "LDA single points in our DFT code, with a search for lower electronic states (216 atoms): 191 s on 16 vCPUs (AMD EPYC)."]}